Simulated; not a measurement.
{"formula": "Sc5SeS4", "space_group": "Immm", "property": "surface energy and work function", "of": {"face": "(0 1 1)", "terminations": ["Sc, with S at 0.48 Å, Sc at 0.98 Å, S at 1.48 Å, Sc at 1.99 Å, S at 2.50 Å, Sc at 3.00 Å and S at 3.50 Å beneath it as cut", "Se, with Sc at 0.54 Å beneath it as cut"]}, "method": {"name": "r²SCAN on a slab", "program": "dft", "known_error": "In our r²SCAN tests, work functions were 0.2 eV too low on average and up to 0.7 (37 faces of 16 crystals), and five elements' mean surface energies within 21% of measurement; compounds' are untested."}, "notes": ["The surface stress is rough: in our test on one face of a metal, it went from 0.8 to 1.9 N/m with the mesh and the thickness.", "The cut breaks 11.1 Sc–S (2.63 to 2.64 Å), 11.1 Sc–Sc (3.65 Å) and 8.4 Sc–Se (2.63 to 2.73 Å) bonds per nm², for the two new faces together.", "The slab's two sides differ, so its energy and stress are their means, and any pair of numbers is in the order of the terminations.", "The slab is bare and stoichiometric. A learned potential (PET-OMat) chose its cut and starting positions, from which r²SCAN relaxed it, with its middle held. A reconstruction may have been missed, and no other thickness was tried."], "caution": "The crystal's structure or ground state is in some doubt; see the notes after the results.", "structure": {"cell": {"a": 3.714, "b": 5.268, "c": 18.603}, "sites": [["Sc", "2a", 0, 0, 0], ["Sc", "4i", 0, 0, 0.1997], ["Sc", "4i", 0, 0, 0.3928], ["Se", "2d", 0.5, 0, 0.5], ["S", "4j", 0.5, 0, 0.1002], ["S", "4j", 0.5, 0, 0.2975]], "relaxed_in": "r²SCAN", "starting_structure": "a calculated one from the Alexandria database", "slab": {"atoms": 30, "thickness_A": 15.2, "surface_cell": {"a": 3.71, "b": 9.84, "gamma": 79.1}}}, "values": {"mean_surface_energy_J_per_m2": 0.81, "work_function_eV": [2.91, 3.75], "mean_tensile_surface_stress_averaged_over_directions_N_per_m": 1.3, "outer_atoms_move_out_from_slab_middle_A": [{"Sc": -0.31}, {"Se": 0.09}]}, "ground_state": {"method": "r²SCAN", "program": "dft", "energy_above_hull_meV_per_atom": 42, "magnetic_order": "none"}, "notes_on_the_results": {"notes": ["Another cut of this face gives 0.75 J/m².", "The remaining notes are on the crystal's structure and ground state.", "Another structure of this formula, one from Alexandria in space group R-3m, lies 9 meV per atom below the crystal."]}, "run_times": {"this_property": ["The learned potential PET-OMat, first guess at the structure, which DFT may not use (10 atoms): 13 s on 4 vCPUs (Intel Xeon).", "The learned potential PET-OMat, screening and relaxations of candidate slabs, 3 runs (at most 112 atoms): from 45 s (1 face) to 2.4 min (14 faces) on 16 vCPUs, summing to 4.2 min.", "r²SCAN relaxation in a fixed cell, 4 runs (cell with vacuum): from 23 s (40 atoms, 35 k-points, 5 steps) to 89 s (60 atoms, 20 k-points, 5 steps) on 16 vCPUs (AMD EPYC), summing to 3.8 min.", "r²SCAN single point, 8 runs: from 24 s (10 atoms, 1,125 k-points) to 76 s (60 atoms, 48 k-points, cell with vacuum) on 16 vCPUs, summing to 6.5 min.", "Together these used 3.9 vCPU-hours.", "These runs were for 4 cuts of its faces together."]}}